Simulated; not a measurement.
{"formula": "AgCoScF6", "space_group": "P-31c", "property": "refractive index and optical absorption", "method": {"name": "r²SCAN+U by independent particles, moved to HSE06's gap, without excitons, local fields, phonons or spin–orbit coupling", "program": "dft", "known_error": "We have no test on magnets, and in our tests on 54 other crystals with direct gaps over 1.2 eV, it missed the refractive index measured below the gap by 3% on average."}, "notes": ["In a magnet one shift for all transitions is crude, and those within an ion's own shell, which colour many such crystals, are missing.", "The onsets share the error of HSE06's gap. In our tests on 44 magnetic insulators of 3d metals, HSE06 missed the measured gap, mostly an edge of absorption, by 0.7 eV on average, and was usually too wide.", "The remaining notes are on the crystal's structure and ground state.", "In our tests on five chlorides and bromides, the gap in r²SCAN with a U was up to 1.5 eV too narrow. We have tested no fluoride, whose gap may be several eV too narrow.", "r²SCAN+U can choose the wrong magnetic order, or give one to a crystal that really has none."], "caution": "Some of these results are doubtful; see the notes after them.", "values": {"refractive_index_at_long_wavelengths": 1.53, "electronic_permittivity": 2.35, "refractive_index_at_589_nm": 1.55, "refractive_index_at_589_nm_by_polarisation": {"across c": 1.56, "along c": 1.52}, "birefringence_at_long_wavelengths": 0.031, "birefringence_at_589_nm": 0.031, "abbe_number": 60, "onset_of_direct_absorption_at_1_per_μm_eV": 5.03, "onset_above_band_gap_eV": 0.41, "onset_of_direct_absorption_at_10_per_μm_eV": 6.14, "direct_absorption_at_589_nm_per_μm": 0, "efficiency_of_an_ideal_solar_cell_0.5_μm_thick_by_direct_absorption_percent": 0.0}, "structure": {"cell": {"a": 5.462, "c": 10.009}, "sites": [["Ag", "2b", 0, 0, 0], ["Co", "2c", "1/3", "2/3", 0.25], ["Sc", "2d", "2/3", "1/3", 0.25], ["F", "12i", 0.0033, 0.3685, 0.6434]], "relaxed_in": "r²SCAN+U (U = 2.3 eV on Co)", "starting_structure": "a calculated one from the Alexandria database"}, "ground_state": {"method": "r²SCAN+U", "program": "dft", "energy_above_hull_meV_per_atom": 54, "magnetic_order": "ferromagnetic", "kind_of_order_is_decided_in_this_method": false}, "notes_on_the_results": {"notes": ["Every transition is moved up by 1.42 eV, which makes the least direct gap 4.75 eV, as in HSE06. The band gap in HSE06 is 4.63 eV, and without a phonon or the flip of a spin nothing is absorbed between the two.", "The transition across r²SCAN+U's least direct gap, at Γ, is forbidden or nearly so: its Kane energy 2|p|²/m is under 0.01 eV. No transition at that point up to 3.0 eV higher has a mean Kane energy of 1 eV.", "Some polarisation reaches 1 per μm at 4.96 eV, but from 5.15 to 5.54 eV none does, and only at 5.58 eV do they all. By axis, it is first reached at 5.55 eV across c and 4.96 eV along c. In between, the strongest absorption falls back to 0.31 per μm, at 5.21 eV.", "Up to 12 eV, the mean ε₂, smoothed by 0.1 eV, has peaks of 0.87 at 6.3 eV, 0.39 at 6.9 eV, 1.0 at 8.3 eV and 2.6 at 9.9 eV.", "A weaker band lies below the main absorption, and the onset at 1 per μm may be either's.", "The remaining notes are on the crystal's structure and ground state.", "The magnetic order is undecided, since the lowest states are too close to rank with confidence.", "The gap depends on the order: in r²SCAN+U and on the same k-points, another state, with opposed spins and no net moment, has a gap that is 0.09 eV wider."]}, "run_times": {"this_property": ["HSE06 single point (18 atoms, 32 k-points, spin-polarised): 32 s on 16 vCPUs (AMD EPYC).", "r²SCAN+U single point with independent-particle optics (18 atoms, 196 k-points, 168 bands, k·p interpolation between the k-points, spin-polarised): 45 s on 16 vCPUs (AMD EPYC).", "r²SCAN+U single point with independent-particle optics (18 atoms, 196 k-points, 1 k-point for the optics, 49 empty bands, spin-polarised): 33 s on 16 vCPUs (AMD EPYC).", "Together these used 29 vCPU-minutes."]}}